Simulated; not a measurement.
{"formula": "UFe4P12", "space_group": "Im-3", "property": "electric field gradients and quadrupole couplings", "method": {"name": "r²SCAN", "program": "dft", "known_error": "In our tests on 74 crystals, none a known magnet or with a U, 83 quadrupole couplings lay typically 10% from the measured ones, but small ones can be far off, and in four salts with nearly degenerate d orbitals Fe's Mössbauer splittings were mostly 1.6 to 3 times too large."}, "notes": ["The gradients are for atoms at rest. Vzz is the tensor's principal value of largest size.", "Spin–orbit coupling is left out, which can move the gradients at and beside U. In our tests it moved some heavy elements' by next to nothing, and Bi's in Bi₂Se₃ by over half.", "The remaining notes are on the crystal's structure and ground state.", "A partly filled 5f shell has several states in r²SCAN, and a calculation can end in one that is up to 0.1 eV per atom above the lowest, with another gap and another ranking of the magnetic orders.", "The ground state's moments on uranium are the spins alone, without the orbital moments that spin–orbit coupling brings. The real moments on uranium, and their order, may be quite different, or they may vanish.", "r²SCAN can choose the wrong magnetic order, or give one to a crystal that really has none."], "caution": "The crystal's structure or ground state is in some doubt; see the notes after the results.", "values": {"sites": {"U": {"Vzz_1e21_V_per_m2": null}, "Fe": {"Vzz_1e21_V_per_m2": 1.95, "asymmetry": 0.25, "Vzz_axis": "along ⟨111⟩"}, "P": {"Vzz_1e21_V_per_m2": -6.17, "asymmetry": 0.45}}}, "structure": {"cell": {"a": 7.746}, "sites": [["U", "2a", 0, 0, 0], ["Fe", "8c", 0.25, 0.25, 0.25], ["P", "24g", 0, 0.1511, 0.35]], "relaxed_in": "r²SCAN", "starting_structure": "a calculated one from the Materials Project"}, "ground_state": {"method": "r²SCAN", "program": "dft", "energy_above_hull_meV_per_atom": 0, "magnetic_order": "ferromagnetic", "kind_of_order_is_decided_in_this_method": false}, "notes_on_the_results": {"notes": ["In 10²¹ V/m², Vzz comes out as −10.3 (asymmetry 0.26) at U. That isn't given as a value, since the f shell may be partly filled, and this calculation can't be relied on for which of its orbitals are filled.", "By Löwdin's projections, Fe's d orbitals hold 7.11 electrons, and dxy + dx²−y² − (dxz + dyz)/2 − dz² is 0.00, with z along the axis of Vzz. These counts move charge from anions to cations, so they compare only between sites with like neighbours, and to about 0.03 electron. A positive imbalance makes Vzz more positive, but uneven p orbitals, which aren't counted, often outweigh it.", "The gradients are those of the magnetic state, whose order, uneven filling of the orbitals or slight distortion can give a site a gradient or an asymmetry that the structure's symmetry forbids. Where it makes a site's atoms differ, the largest is given. Vzz runs from −6.17 to −5.92 at P.", "The remaining notes are on the crystal's structure and ground state.", "In r²SCAN, a gap as narrow as this crystal's is often half the real one, or less."]}, "run_times": {"this_property": ["r²SCAN single point with electric field gradients (34 atoms, 96 k-points, spin-polarised): 79 s on 16 vCPUs (AMD EPYC).", "r²SCAN single point (34 atoms, 96 k-points, spin-polarised): 2.1 min on 16 vCPUs (AMD EPYC).", "Together these used 55 vCPU-minutes."]}}